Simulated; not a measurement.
{"formula": "Cu6Hg3As4S12", "space_group": "R3", "property": "point defect", "of": {"defect": "Cu on As's site", "site": ["As", "9b", 0.1698, 0.1164, 0.9906]}, "method": {"name": "r²SCAN supercell at one k-point, searched from several starting structures in PBEsol, corrected for its size, and set against HSE06's band edges", "program": "VASP 6.6.1, with our DFT code for the band edges and the permittivity, and pydefect 0.10.1 for the correction"}, "notes": ["The remaining notes are on the crystal's structure and ground state.", "r²SCAN puts Cu's and Ag's filled d levels too high, so such a compound's gap is typically 0.6 to 1.1 eV too narrow, and can close."], "caution": "Some of these results are doubtful; see the notes after them.", "structure": {"cell": {"a": 13.78, "c": 9.332}, "sites": [["Cu", "9b", 0.0347, 0.5964, 0], ["Cu", "9b", 0.0515, 0.1551, 0.6728], ["Hg", "9b", 0.109, 0.3638, 0.9971], ["As", "3a", 0, 0, 0.3093], ["As", "9b", 0.1698, 0.1164, 0.9906], ["S", "9b", 0.0386, 0.6099, 0.754], ["S", "9b", 0.0588, 0.1665, 0.4266], ["S", "9b", 0.11, 0.3448, 0.7197], ["S", "9b", 0.1933, 0.1295, 0.7486]], "relaxed_in": "r²SCAN", "starting_structure": "a measured one from the Crystallography Open Database"}, "values": {"host_band_gap_eV": 1.25, "stable_charges": [0, -1, -2], "further_charges_may_be_stable": true, "transition_levels": [{"charges": "0/-1", "above_valence_band_eV": null, "below_conduction_band_eV": null}, {"charges": "-1/-2", "above_valence_band_eV": 0.97, "below_conduction_band_eV": 0.28}], "formation_energy_with_fermi_level_at_valence_band_top_eV": {"0": null, "-1": 1.27, "-2": 2.25, "-3": 3.85, "-4": 4.88}, "formation_energy_with_fermi_level_in_mid_gap_eV": 0.65, "growth_for_these_energies": {"favours_the_defect": "most", "chemical_potentials_from_elements_at_0_K_eV": {"Cu": -0.45, "As": 0.0}, "in_equilibrium_with": ["the phases into which the crystal would decompose, in its place", "elemental As", "solid As₄S₄ from the Materials Project", "solid Cu₉As₄S₁₂ (structure by analogy)"]}, "unpaired_electrons": {"-1": 1, "-2": 0}}, "ground_state": {"method": "r²SCAN", "program": "our DFT code", "energy_above_hull_meV_per_atom": 29, "magnetic_order": "none"}, "notes_on_the_results": {"notes": ["Charges from 0 to −4 were calculated, in a supercell of 50 atoms whose images lie 10.1 Å apart. There, at one mean-value k-point, away from Γ, VASP relaxed 18 defect structures with PBEsol, and then, with r²SCAN, the best at each charge that the defect held. A relaxation stops, often at its first step in the second functional, once it is predicted to gain under 4 meV more in the first or 8 meV in the second, and that gain is counted. One that runs out of steps may have up to 50 meV left. The size correction (after Kumagai and Oba) uses a static permittivity of 15.3 to 15.5 by axis, from our DFT code's perturbation theory with r²SCAN. That functional gives this crystal a direct gap of only 0.53 eV, so the permittivity is a rough one, from a coarse k-mesh that avoids the points of high symmetry. Of two sites it is on the one that is lowest at a charge of −2, by 0.05 eV in PBEsol. Its other charges were started only there, and on another site its levels may differ.", "Aligned by the mean electrostatic potential, HSE06's valence-band top lies 0.53 eV below r²SCAN's, and its conduction-band bottom 0.17 eV above r²SCAN's, whose gap is 0.54 eV with the supercell's settings. These values leave out spin–orbit coupling, which hardly changes the ground state's gap. Unless it is said below, a deep level stays put while those edges move, so its depth changes by that edge's shift.", "The level (0/−1) isn't given: a further hole may well be held like the one before it, but this method can't show how deeply. It isn't known whether the defect can turn positive.", "At a charge of −2, it has 3 S at 2.18 to 2.20 Å, where As had 3 S at 2.28 to 2.33 Å, and lies 0.8 Å off the site. At a charge of −1, with one unpaired electron and 46% of the atoms' spin on two Cu and one S, it has 3 S at 2.17 to 2.21 Å, where As had 3 S at 2.28 to 2.33 Å, and lies 0.8 Å off the site.", "At a charge of −4 it or the atoms near it can rearrange, but the best such structure that was found misses being stable by 0.14 eV where it comes nearest: it has 3 S at 2.19 to 2.22 Å, where As had 3 S at 2.28 to 2.33 Å, and lies 0.8 Å off the site.", "These energies put the crystal 29 meV per atom above its competing phases of other formulas, which is within the functional's error, so it is taken as level with them, which narrows the chemical potentials' range or fixes them.", "The following capture's numbers are only for information, and aren't settled, since its level may in truth be shallow. At a charge of −2 the defect can capture a hole from the valence-band top, which frees 0.97 eV. The atoms then move, by 2.2 amu^½ Å in mass-weighted distance, and give 0.11 eV to phonons, so the emission peaks at 0.86 eV. Of that relaxation, 0.05 eV is the correction for the cell's size, mostly for the ions' polarisation beyond it. The motion and its forces are only those within the cell. They relax too little within the cell for the phonons' energy to be told from noise, but by a classical estimate the band is 0.18 eV wide at half its height at 300 K. As it came, that energy is 23 meV, for a Huang–Rhys factor of 4.7, which is only for information. The two states' parabolas cross 1.7 eV up, which is the classical barrier to capture without light. Any error in HSE06's gap passes into these energies.", "Where Cu has a partly filled d or f shell, its levels are less sure, since r²SCAN misplaces such a shell. That near the conduction-band bottom, and at so high a charge, (−1/−2) may not lie in the gap at all, given the error of the correction for the cell's size.", "These further numbers aren't settled. By r²SCAN's own states, at 0, −1, −2, −3 and −4, (0/−1) lies 0.56 eV inside the valence band. A carrier in a wide orbital is counted from its band edge there, and moves with it from r²SCAN to HSE06. The energy of so spread a hole depends on the cell. At its one k-point, the perfect crystal's highest filled level lies 0.23 eV below the valence-band top.", "These numbers aren't settled, and are only for information. With the Fermi level at the valence-band top, the formation energy came out at 1.23 eV or less at a charge of 0. A bound isn't a run's energy, but that of the next charge with a weakly bound carrier added.", "With the Fermi level less than 0.13 eV below the conduction-band bottom its energy is below zero, so it would form until it had pushed the Fermi level back.", "The depth of the level (−1/−2) is nearly all the valence-band top's move to HSE06's and the size correction, so it may in truth be shallow. Only the nearest neighbours are listed, so longer bonds may be left out."], "on_the_method": {"known_error": "This sort of defect wasn't checked systematically, but donors' levels deeper than 0.1 eV were 0.4 eV from measured ones on average, and anion vacancies' 0.6 eV; formation energies were 0.5 eV off for Schottky and Frenkel pairs, nearly all in halides, and a like calculation of neutral oxygen vacancies was 0.8 eV off."}}, "run_times": {"this_property": ["Our DFT code, HSE06 single point with band energies (25 atoms, 28 k-points, bands at 2 k-points): 4.8 min on 16 vCPUs (AMD EPYC).", "Our DFT code, r²SCAN single point with band energies (25 atoms, 54 k-points, bands at 4 k-points): 15 s on 16 vCPUs (AMD EPYC).", "Our DFT code, r²SCAN DFPT permittivity and Born charges with their ground state (25 atoms, 3×3×3 k-mesh): 11 min on 16 vCPUs (AMD EPYC).", "Our DFT code, r²SCAN DFPT Γ-point phonons with their ground state (25 atoms, 3×3×3 k-mesh): 2.9 min on 16 vCPUs (AMD EPYC).", "pydefect, finite-size charge corrections, 21 runs: 2 to 3 s each on 4 vCPUs (AMD EPYC), summing to 49 s.", "Its runs, timed or not, include those on the perfect crystal, and any on an element, but not those behind its hull of competing phases."]}}